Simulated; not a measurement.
{"formula": "Zr5Ge2As", "space_group": "I4/mcm", "property": "Bader charges", "method": {"name": "r²SCAN, with Bader's analysis of the density", "program": "our DFT code", "known_error": "In our tests on over 100 crystals, our DFT code's and VASP's mean charges of an element differed by 0.01 e in the median, and by about 0.3 e at most, in perchlorates, where our DFT code's match a calculation with all the electrons."}, "notes": ["Sites are numbered by element in the order of the structure's list, and are given only where an element's atoms differ by 0.05 e or more.", "A Bader charge is not an oxidation state: in a salt it's usually smaller, and in an alloy it also counts how the atoms share the space.", "Our own script averages the atoms' charges, and gives any maximum of the density on a bond between two like atoms of a non-metal or metalloid to those atoms.", "Electrons between the atoms, as in an electride, count as an atom's unless the density has a maximum there."], "values": {"mean_charges_e": {"Zr": 1.04, "Ge": -1.66, "As": -1.85}, "charges_of_unlike_sites_e": {"Zr1": 1.07, "Zr2": 1.03}, "mean_basin_volumes_Å3": {"Zr": 17.2, "Ge": 22.4, "As": 26.1}}, "structure": {"cell": {"a": 7.038, "c": 12.666}, "sites": [["Zr", "4c", 0, 0, 0], ["Zr", "16l", 0.1617, 0.6617, 0.1505], ["Ge", "8h", 0.3642, 0.8642, 0], ["As", "4a", 0, 0, 0.25]], "relaxed_in": "r²SCAN", "starting_structure": "a calculated one from the Alexandria database"}, "ground_state": {"method": "r²SCAN", "program": "our DFT code", "energy_above_hull_meV_per_atom": 52, "magnetic_order": "none"}, "run_times": {"this_property": ["Our DFT code, r²SCAN single point with Bader charges (16 atoms, 288 k-points): 25 s on 4 vCPUs (AMD EPYC)."]}}